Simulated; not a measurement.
{"formula": "CaZrS3", "space_group": "Pnma", "property": "point defect", "of": {"defect": "Zr on Ca's site"}, "method": {"name": "r²SCAN supercell at one k-point, searched from several starting structures in PBEsol, corrected for its size, and set against HSE06's band edges", "program": "VASP 6.6.1, with our DFT code for the band edges and the permittivity, and pydefect 0.10.1 for the correction"}, "notes": ["Charges from +2 to −2 were calculated, in a supercell of 60 atoms whose images lie 9.6 Å apart. There, at one mean-value k-point, away from Γ, VASP relaxed 20 defect structures with PBEsol, and then, with r²SCAN, the best at each charge that the defect held. A relaxation stops, often at its first step in the second functional, once it is predicted to gain under 4 meV more in the first or 8 meV in the second, and that gain is counted. One that runs out of steps may have up to 50 meV left. The size correction (after Kumagai and Oba) uses a static permittivity of 45 to 46 by axis.", "Where Zr has a partly filled d or f shell, its levels are less sure, since r²SCAN misplaces such a shell.", "Only the nearest neighbours are listed, so longer bonds may be left out.", "The remaining notes are on the crystal's structure and ground state.", "The gap in r²SCAN is typically 20 to 30% too narrow, by our tests."], "caution": "Some of these results are doubtful; see the notes after them.", "values": {"host_band_gap_eV": 2.03, "stable_charges": [2, 1, 0], "further_charges_may_be_stable": true, "transition_levels": [{"charges": "+2/+1", "above_valence_band_eV": 1.92, "below_conduction_band_eV": 0.1}, {"charges": "+1/0", "above_valence_band_eV": null, "below_conduction_band_eV": null}], "formation_energy_with_fermi_level_at_valence_band_top_eV": {"+2": -2.94, "+1": -1.01, "0": null}, "formation_energy_with_fermi_level_in_mid_gap_eV": -0.91, "growth_for_these_energies": {"favours_the_defect": "most", "chemical_potentials_from_elements_at_0_K_eV": {"Zr": -2.65, "Ca": -3.58}, "in_equilibrium_with": ["the phases into which the crystal would decompose, in its place", "solid ZrS₂ from the Materials Project", "solid Ca₆ZrS₈ from our own calculations", "solid CaZr₄S₈ (structure by analogy)"]}, "opposite_growth": {"chemical_potentials_from_elements_at_0_K_eV": {"Zr": -4.79, "Ca": -4.65}, "in_equilibrium_with": ["the phases into which the crystal would decompose, in its place", "solid ZrS₂ from the Materials Project", "solid Ca₆ZrS₈ from our own calculations", "solid ZrS₃ from the Materials Project"], "adds_to_formation_energy_eV": 1.07}, "unpaired_electrons": {"+2": 0, "+1": 1}}, "structure": {"cell": {"a": 7.056, "b": 9.623, "c": 6.556}, "sites": [["Ca", "4c", 0.0921, 0.25, 0.4671], ["Zr", "4a", 0, 0, 0], ["S", "4c", 0.4648, 0.25, 0.6253], ["S", "8d", 0.1904, 0.5635, 0.683]], "relaxed_in": "r²SCAN", "starting_structure": "a calculated one from the Materials Project"}, "ground_state": {"method": "r²SCAN", "program": "our DFT code", "energy_above_hull_meV_per_atom": 29, "magnetic_order": "none"}, "notes_on_the_results": {"notes": ["Aligned by the mean electrostatic potential, HSE06's valence-band top lies 0.33 eV below r²SCAN's, and its conduction-band bottom 0.15 eV above r²SCAN's, whose gap is 1.55 eV with the supercell's settings. Unless it is said below, a deep level stays put while those edges move, so its depth changes by that edge's shift.", "The level (+1/0) isn't given: a further electron may well be held like the one before it, but this method can't show how deeply. It isn't known whether the defect can turn negative.", "At a charge of +2, it has 8 S at 2.62 to 3.40 Å, where Ca had 8 S at 2.82 to 3.40 Å. At a charge of +1, with one unpaired electron and 39% of the atoms' spin on one Zr, it has 8 S at 2.65 to 3.42 Å, where Ca had 8 S at 2.82 to 3.40 Å.", "At a charge of 0 it or the atoms near it can rearrange, but the best such structure that was found misses being stable by 0.18 eV where it comes nearest: it has 5 S at 2.48 to 2.64 Å, where Ca had 8 S at 2.82 to 3.40 Å (of which 3 S are now 3.67 to 4.20 Å away), and lies 1.0 Å off the site.", "These energies put the crystal 29 meV per atom above its competing phases of other formulas, which is within the functional's error, so it is taken as level with them, which narrows the chemical potentials' range or fixes them.", "These further numbers aren't settled. By r²SCAN's own states, at +2, +1, 0, −1 and −2, (+1/0) lies 0.18 eV inside the conduction band.", "These numbers aren't settled, and are only for information. With the Fermi level at the valence-band top, the formation energy came out at 1.01 eV or less at a charge of 0. A bound isn't a run's energy, but that of the next charge with a weakly bound carrier added.", "With the Fermi level at the valence-band top, the formation energy is 3.48 eV at a charge of −1 and 5.91 eV at −2. By these runs those charges are never stable, and in a larger cell the defect may not keep them.", "With the Fermi level less than 1.47 eV above the valence-band top its energy is below zero, so it would form until it had pushed the Fermi level back."], "on_the_method": {"known_error": "This sort of defect wasn't checked systematically, but donors' levels deeper than 0.1 eV were 0.4 eV from measured ones on average, and anion vacancies' 0.6 eV; formation energies were 0.5 eV off for Schottky and Frenkel pairs, nearly all in halides, and a like calculation of neutral oxygen vacancies was 0.8 eV off."}}, "run_times": {"this_property": ["Our DFT code, r²SCAN single point (20 atoms, 24 k-points): 12 s on 4 vCPUs (AMD EPYC).", "Our DFT code, HSE06 single point with band energies (20 atoms, 24 k-points, bands at 5 k-points): 3.0 min on 16 vCPUs (AMD EPYC).", "Our DFT code, r²SCAN single point with band energies (20 atoms, 54 k-points, bands at 4 k-points): 20 s on 4 vCPUs (AMD EPYC).", "Our DFT code, r²SCAN DFPT Γ-point phonons, permittivity and Born charges with their ground state (20 atoms, 36 k-points, 210-point k-mesh for the density and further k-points of its own for the field's response): 2.6 min on 16 vCPUs (AMD EPYC).", "pydefect, finite-size charge corrections, 19 runs: 2 s each on 4 vCPUs, summing to 38 s.", "Its runs, timed or not, include those on the perfect crystal, and any on an element, but not those behind its hull of competing phases."]}}